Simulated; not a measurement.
{"material": "amorphous La₀.₈Si₀.₂O₀.₉₇N₀.₄₂ on 4H-SiC", "family": "amorphous insulators on GaN and silicon carbide", "design": {"channel": "4H-SiC", "host": "La", "guest": "Si", "share": 0.2, "nitrogen": 0.3}, "what": "one cell of amorphous La₀.₈Si₀.₂O₀.₉₇N₀.₄₂", "formula": "La33N17O40Si8", "method": "Quenched from the melt with the learned potential PET-MAD, which also gave the vibrations, and relaxed with its cell in r²SCAN (our DFT code). The gap with vibrations is from one snapshot, so its difference from the gap at rest is noisy. A gap is at Γ. It passes over one filled level for every 20 anions, and up to as many empty ones that are spread over fewer than ten atoms. The optical permittivity is from r²SCAN in VASP.", "check_against_measurements": {"summary": "Barriers for holes were compared with 18 photoemission values from three groups, mostly of simple oxides on GaN. A change of insulator within one group's values was 0.63 eV off, against 1.03 eV for predicting no change, but among the metal oxides alone it was hardly better than predicting no change. Barriers for electrons failed the same check (1.6 eV off, no better than no change), and oxynitrides, the interface's own dipole and the other properties are unchecked.", "properties": {"barrier for holes": {"bar": "missed, with an error in a change of 0.63 eV, where 0.5 was allowed and predicting no change gives 1.03", "least_change_taken_as_resolved": "0.65 eV"}}, "failed": {"barrier for electrons": "an error in a change of 1.63 eV, against a bar of 0.50 and 1.60 for predicting no change"}}, "known_limit": "Against 12 measured cases on GaN and SiC, ten of this method's conduction edges were within about 0.8 eV, as often high as low. MgO's was about 3 eV too low, and that of an oxide of Al and Ti 1.5 eV too high. So a change in the barrier for electrons between insulators was no better than predicting none.", "caveats": ["By our own rule, a cell is partly crystallised if its cations' strongest Bragg peak is over half a perfect crystal's. Glassy ones have 0.15 to 0.4 of it, and some lie between.", "The hybrid's gaps of these glasses can miss those of real films by about 2 eV either way. Silica's is 9.9 eV against a measured 8.9 (Afanas'ev and Stesmans, 2000), and MgO's barriers on GaN are 2.3 eV for holes and 0.1 for electrons, against a measured 1.2 and 2.8 (Supardan and colleagues, 2019)."], "quench_ps": 13.8, "partly_crystallised": false, "density_g_cm3": 5.788, "optical_permittivity_zz": 4.623, "gap_ev": {"r2scan": 2.713, "hse06": 3.473, "dielectric_dependent_pbe0": 3.952, "dielectric_dependent_pbe0_with_vibrations": 3.798}, "cations": {"La": {"anions_around": 6.333, "median_bond_angstrom": 2.517}, "Si": {"anions_around": 4.0, "median_bond_angstrom": 1.684}}, "largest_force_left_ev_angstrom": 0.034, "structure_from_learned_potential": {"lattice_angstrom": [[11.742, 0.0, 0.0], [0.0, 11.742, 0.0], [0.0, 0.0, 11.742]], "sites_fractional": [["La", 0.5701, 0.9521, 0.4381], ["La", 0.3482, 0.6672, 0.9221], ["La", 0.0695, 0.2431, 0.6296], ["La", 0.6176, 0.1008, 0.1478], ["La", 0.7046, 0.4102, 0.1397], ["O", 0.521, 0.4666, 0.3746], ["N", 0.754, 0.8059, 0.3851], ["La", 0.5002, 0.9436, 0.8997], ["O", 0.7433, 0.5935, 0.8177], ["O", 0.5609, 0.5476, 0.0424], ["N", 0.195, 0.2704, 0.1412], ["N", 0.4758, 0.2979, 0.8412], ["O", 0.8963, 0.1259, 0.7465], ["La", 0.1045, 0.5495, 0.5103], ["O", 0.19, 0.7211, 0.5941], ["O", 0.98, 0.5928, 0.7055], ["O", 0.9404, 0.8432, 0.5249], ["O", 0.7684, 0.6991, 0.5857], ["La", 0.3469, 0.9456, 0.1952], ["N", 0.8874, 0.8855, 0.8219], ["Si", 0.8309, 0.1455, 0.2756], ["O", 0.434, 0.8013, 0.0404], ["La", 0.0463, 0.7875, 0.7094], ["N", 0.1462, 0.4344, 0.6809], ["La", 0.7065, 0.7923, 0.7605], ["O", 0.4677, 0.685, 0.51], ["La", 0.8088, 0.481, 0.6418], ["La", 0.4227, 0.5194, 0.2014], ["N", 0.5045, 0.7062, 0.2823], ["O", 0.3754, 0.8577, 0.4125], ["O", 0.3224, 0.4558, 0.0204], ["O", 0.1276, 0.7824, 0.2677], ["N", 0.8946, 0.4074, 0.0562], ["Si", 0.6065, 0.2364, 0.8542], ["N", 0.2133, 0.804, 0.854], ["La", 0.7485, 0.1254, 0.6153], ["La", 0.61, 0.7322, 0.1117], ["Si", 0.4049, 0.7227, 0.3864], ["O", 0.7004, 0.9034, 0.1819], ["O", 0.0867, 0.5639, 0.2765], ["La", 0.4157, 0.1683, 0.6707], ["O", 0.7048, 0.3173, 0.7904], ["O", 0.6027, 0.4877, 0.6134], ["Si", 0.7848, 0.9158, 0.2947], ["La", 0.122, 0.4475, 0.0967], ["La", 0.2746, 0.391, 0.8297], ["La", 0.0687, 0.1135, 0.1384], ["La", 0.3523, 0.8024, 0.6523], ["O", 0.9268, 0.7276, 0.0701], ["N", 0.994, 0.0662, 0.9413], ["La", 0.3806, 0.2546, 0.0505], ["O", 0.6078, 0.1112, 0.7913], ["O", 0.1904, 0.958, 0.0639], ["N", 0.1006, 0.533, 0.9038], ["O", 0.3876, 0.2956, 0.5072], ["O", 0.66, 0.2338, 0.986], ["La", 0.2306, 0.2319, 0.3717], ["La", 0.652, 0.6161, 0.4176], ["Si", 0.0521, 0.4904, 0.7729], ["N", 0.1061, 0.3547, 0.454], ["O", 0.4919, 0.7583, 0.7952], ["O", 0.2354, 0.2035, 0.77], ["O", 0.0713, 0.9932, 0.7289], ["O", 0.491, 0.0781, 0.3005], ["La", 0.4138, 0.4889, 0.5528], ["La", 0.893, 0.5721, 0.9445], ["La", 0.9138, 0.6847, 0.2781], ["Si", 0.9564, 0.0142, 0.8092], ["O", 0.8996, 0.544, 0.4502], ["N", 0.7169, 0.9221, 0.5924], ["O", 0.3754, 0.9857, 0.7343], ["O", 0.7418, 0.59, 0.2307], ["N", 0.7508, 0.0445, 0.3496], ["N", 0.2932, 0.6273, 0.3646], ["O", 0.2394, 0.6425, 0.135], ["O", 0.39, 0.5369, 0.7551], ["N", 0.4418, 0.0594, 0.0506], ["La", 0.5717, 0.4922, 0.8241], ["La", 0.9238, 0.355, 0.3746], ["La", 0.1188, 0.7845, 0.0376], ["La", 0.8696, 0.2523, 0.9234], ["N", 0.7459, 0.2679, 0.2807], ["O", 0.6735, 0.863, 0.9545], ["O", 0.9436, 0.3984, 0.794], ["O", 0.1983, 0.0451, 0.2827], ["N", 0.969, 0.1525, 0.3209], ["O", 0.5647, 0.1258, 0.5356], ["La", 0.5536, 0.2646, 0.3826], ["La", 0.8499, 0.921, 0.0257], ["O", 0.8347, 0.1089, 0.1339], ["La", 0.0639, 0.9776, 0.4088], ["Si", 0.191, 0.6595, 0.2677], ["La", 0.2114, 0.0198, 0.867], ["Si", 0.801, 0.8238, 0.5247], ["O", 0.5045, 0.3173, 0.1866], ["O", 0.9154, 0.8977, 0.2478], ["O", 0.1606, 0.1134, 0.5124], ["O", 0.8588, 0.3, 0.5564]]}, "structure_after_r2scan": {"lattice_angstrom": [[11.92, 0.01, 0.023], [0.01, 11.63, 0.108], [0.023, 0.108, 11.771]], "sites_fractional": [["La", 0.5704, 0.9473, 0.4397], ["La", 0.3515, 0.6671, 0.9397], ["La", 0.0676, 0.238, 0.6335], ["La", 0.6156, 0.0993, 0.1422], ["La", 0.7057, 0.4108, 0.1387], ["O", 0.5209, 0.461, 0.3755], ["N", 0.7517, 0.8043, 0.3905], ["La", 0.5002, 0.9437, 0.9005], ["O", 0.7447, 0.5928, 0.822], ["O", 0.5549, 0.5505, 0.0495], ["N", 0.1983, 0.2756, 0.135], ["N", 0.4759, 0.3119, 0.8315], ["O", 0.8897, 0.1178, 0.7488], ["La", 0.1039, 0.5485, 0.5102], ["O", 0.1928, 0.7224, 0.5965], ["O", 0.98, 0.592, 0.7025], ["O", 0.9399, 0.8378, 0.5244], ["O", 0.7683, 0.695, 0.591], ["La", 0.3467, 0.9506, 0.1951], ["N", 0.8988, 0.8772, 0.8324], ["Si", 0.8275, 0.1465, 0.2724], ["O", 0.4338, 0.8071, 0.0491], ["La", 0.0513, 0.787, 0.7101], ["N", 0.1429, 0.4308, 0.6801], ["La", 0.7171, 0.7957, 0.7683], ["O", 0.4668, 0.6891, 0.5076], ["La", 0.8094, 0.4797, 0.6447], ["La", 0.4237, 0.5154, 0.2049], ["N", 0.5073, 0.6971, 0.2819], ["O", 0.3791, 0.8591, 0.3939], ["O", 0.3216, 0.4645, 0.0139], ["O", 0.1305, 0.7856, 0.2711], ["N", 0.8902, 0.405, 0.0538], ["Si", 0.6038, 0.2472, 0.8468], ["N", 0.2191, 0.8023, 0.8573], ["La", 0.7448, 0.1278, 0.6187], ["La", 0.6106, 0.7319, 0.1135], ["Si", 0.4064, 0.722, 0.3821], ["O", 0.7021, 0.8996, 0.1848], ["O", 0.0888, 0.5658, 0.2786], ["La", 0.4177, 0.1647, 0.6707], ["O", 0.7055, 0.3215, 0.7823], ["O", 0.6012, 0.4943, 0.6102], ["Si", 0.7826, 0.9144, 0.298], ["La", 0.1248, 0.4513, 0.0939], ["La", 0.2758, 0.399, 0.8217], ["La", 0.0696, 0.1209, 0.1348], ["La", 0.3566, 0.7806, 0.6678], ["O", 0.9296, 0.7248, 0.0762], ["N", 0.9923, 0.0691, 0.9434], ["La", 0.3843, 0.2608, 0.0418], ["O", 0.6004, 0.1191, 0.7876], ["O", 0.1897, 0.9624, 0.0615], ["N", 0.0958, 0.5282, 0.9008], ["O", 0.3858, 0.2907, 0.5045], ["O", 0.6538, 0.2391, 0.9795], ["La", 0.2262, 0.2298, 0.3749], ["La", 0.651, 0.6136, 0.4197], ["Si", 0.049, 0.4868, 0.771], ["N", 0.1039, 0.3538, 0.4554], ["O", 0.5076, 0.7442, 0.8131], ["O", 0.2423, 0.204, 0.7713], ["O", 0.0708, 0.9964, 0.732], ["O", 0.4932, 0.0708, 0.2981], ["La", 0.4131, 0.485, 0.5458], ["La", 0.896, 0.5728, 0.9464], ["La", 0.914, 0.6813, 0.2825], ["Si", 0.9581, 0.0118, 0.8146], ["O", 0.9015, 0.5429, 0.4496], ["N", 0.7235, 0.9211, 0.598], ["O", 0.3794, 0.9769, 0.7324], ["O", 0.7434, 0.5893, 0.232], ["N", 0.748, 0.045, 0.3473], ["N", 0.2953, 0.6259, 0.3646], ["O", 0.2395, 0.6457, 0.1369], ["O", 0.3814, 0.5548, 0.7417], ["N", 0.4426, 0.0654, 0.0456], ["La", 0.5657, 0.5127, 0.8126], ["La", 0.9228, 0.3519, 0.3766], ["La", 0.1168, 0.7899, 0.0398], ["La", 0.8629, 0.2504, 0.9222], ["N", 0.7448, 0.2706, 0.2813], ["O", 0.6763, 0.8799, 0.9572], ["O", 0.9428, 0.3935, 0.7908], ["O", 0.1946, 0.0474, 0.2811], ["N", 0.9651, 0.1515, 0.3141], ["O", 0.5633, 0.1211, 0.5342], ["La", 0.5538, 0.2575, 0.3782], ["La", 0.8518, 0.9214, 0.0333], ["O", 0.8285, 0.1129, 0.1306], ["La", 0.0607, 0.9729, 0.4026], ["Si", 0.1925, 0.6609, 0.2699], ["La", 0.2145, 0.018, 0.8637], ["Si", 0.8019, 0.82, 0.528], ["O", 0.5029, 0.3136, 0.1845], ["O", 0.9122, 0.8958, 0.2523], ["O", 0.1521, 0.1089, 0.5118], ["O", 0.8595, 0.2965, 0.5578]]}, "run_times": ["r²SCAN and HSE06 on the channel's crystal in our DFT code (8 atoms): 8 s on 16 vCPUs (Intel Xeon).", "melt, quench and vibrations of the glass with PET-MAD, 6 runs (98 atoms): 1,778 to 2,466 s each on 4 vCPUs (AMD EPYC).", "r²SCAN relaxation of the glass in our DFT code, 6 runs (98 atoms): 191 to 949 s each on 16 vCPUs (AMD EPYC, Intel Xeon).", "levels of the glass in our DFT code, once with HSE06 and twice with dielectric-dependent PBE0, 6 runs (98 atoms): 305 to 619 s each on 16 vCPUs (AMD EPYC, Intel Xeon).", "melt and quench of the insulator on the channel with PET-MAD, 10 runs (274 atoms): 828 to 1,574 s each on 16 vCPUs (AMD EPYC).", "r²SCAN relaxation of the stack in our DFT code, 10 runs (370 atoms): 290 to 992 s each on 16 vCPUs (Intel Xeon)."]}